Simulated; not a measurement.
{"formula": "HgInAsSe", "space_group": "R3m", "property": "point defect", "of": {"defect": "Hg vacancy"}, "method": {"name": "HSE06 supercell at one k-point, with the atoms held where r²SCAN+rVV10 left them after a search in PBEsol, and corrected for its size", "program": "VASP 6.6.1, with our DFT code for the band gap and the permittivities, and pydefect 0.10.1 for the correction", "known_error": "This sort of defect wasn't checked systematically, but donors' levels deeper than 0.1 eV were 0.3 eV from measured ones on average, and anion vacancies' 0.5 eV; it binds localised holes less deeply than our study in r²SCAN, by up to 2 eV in the widest gaps; those tests had no host whose gap r²SCAN closes."}, "notes": ["At a charge of 0 or above, the vacancy's holes can bond the anions around it in many ways. So further starting structures brought those anions together, or moved one towards the empty site. The most promising new structures, if any, were also relaxed in r²SCAN+rVV10, and count where it finds them clearly lower. A still lower one isn't ruled out.", "Only the nearest neighbours are listed, so longer bonds may be left out."], "caution": "Some of these results are doubtful; see the notes after them.", "values": {"host_band_gap_eV": 0.2, "stable_charges": null, "transition_levels": [{"charges": "+2/-1", "above_valence_band_eV": null, "below_conduction_band_eV": null}]}, "structure": {"cell": {"a": 4.311, "c": 21.274}, "sites": [["Hg", "3a", 0, 0, 0], ["In", "3a", 0, 0, 0.4926], ["As", "3a", 0, 0, 0.1207], ["Se", "3a", 0, 0, 0.6159]], "relaxed_in": "r²SCAN+rVV10", "starting_structure": "a calculated one, made by putting other elements into a structure from the Materials Project or the Crystallography Open Database and relaxing it with the learned potential PET-OMat"}, "ground_state": {"method": "r²SCAN+rVV10", "program": "our DFT code", "energy_above_hull_meV_per_atom": 24, "magnetic_order": "none"}, "notes_on_the_results": {"notes": ["Charges from +2 to −2 were calculated, in a supercell of 48 atoms whose images lie 11.4 Å apart. There, at one mean-value k-point, away from Γ, VASP relaxed 23 defect structures with PBEsol, and then, with r²SCAN+rVV10, the best at each charge that the defect held. A relaxation stops, often at its first step in the second functional, once it is predicted to gain under 4 meV more in the first or 8 meV in the second, and that gain is counted. One that runs out of steps may have up to 50 meV left. The size correction (after Kumagai and Oba) uses a static permittivity of 16.0 to 18.5 by axis, from our DFT code's perturbation theory with r²SCAN. That functional gives this crystal next to no gap, so the permittivity is a rough one, from a coarse k-mesh that avoids the points of high symmetry.", "VASP then ran HSE06 on four of the defect's structures and on the perfect cell, with the atoms held. Those are the states that were stable in r²SCAN or might become so, and the hybrid hasn't tested any other charge. The valence-band top is the perfect cell's highest level, moved by r²SCAN's step from its k-point to the true top, and the gap of 0.2 eV is HSE06's by our DFT code. Spin–orbit coupling is left out, and may narrow that gap by up to a few tenths of an eV.", "As the Fermi level rises through the gap, the defect's charge seems to go from +2 to −1. (+2/−1) isn't settled: at a charge of 0, a further hole may well be held like the one before it, but this method can't show by how much. The charge of +2 may not be stable at all, since the state at a charge of 0 may lie lower.", "Counting from the valence-band top, the study from r²SCAN+rVV10's energies, in the same gap, has (0/−1) not settled. That study's energy at a charge of −1 isn't plain r²SCAN's, whose self-interaction tends to spread a carrier. The trapped hole's energy is taken from its orbital, as calculated in the same structure without that carrier.", "At a charge of −1, with one unpaired electron and 64% of the atoms' spin on one As, its nearest As (at first 2.57 Å away) moves about 0.05 Å outwards, and its 3 nearest Se (at first 2.71 Å away) move about 0.3 Å inwards. At a charge of +2, one Se atom nearby moves 2.4 Å, into the empty site, and then has 1 Se at 2.40 Å and 1 As at 2.46 Å.", "At a charge of −1 a carrier has a wide orbital, which in so small a cell gains up to 0.10 eV too much by exchange with itself, so it may be bound that much less. With self-interaction taken out, the study in r²SCAN traps a hole 0.32 eV from the valence-band top, at a charge of −1. Methods can differ by half an eV or more on such a carrier, even on one structure.", "These further numbers aren't settled. By HSE06's own states, at +2, 0, −1 and −2, (0/−1) lies 0.16 eV inside the valence band, and (+2/−1) lies 0.10 eV below the conduction-band bottom. The energy of so spread a hole depends on the cell. At its one k-point, the perfect crystal's highest filled level lies 0.18 eV below the valence-band top, and the hole gains up to 0.10 eV by exchange with itself.", "In r²SCAN+rVV10 the crystal's bands meet or nearly do, so its step to the valence-band top is rough.", "The remaining notes are on the crystal's structure and ground state.", "The ground state's bands, in r²SCAN+rVV10, touch or overlap only slightly, and that functional can close a real gap."]}, "run_times": {"this_property": ["Our DFT code, r²SCAN single point, 2 runs (4 atoms): 4 s (108 k-points) and 31 s (2,048 k-points) on 4 vCPUs (AMD EPYC).", "Our DFT code, r²SCAN single point with band energies, 2 runs (4 atoms, 500 k-points): 13 s (bands at 3 k-points) and 22 s (bands at 213 k-points) on 4 vCPUs (AMD EPYC).", "Our DFT code, r²SCAN single point with band energies (4 atoms, 500 k-points, bands at 663 k-points): 14 s on 16 vCPUs (AMD EPYC).", "Our DFT code, HSE06 single point (4 atoms, 196 k-points): 37 s on 16 vCPUs (AMD EPYC).", "Our DFT code, HSE06 single point with band energies, 2 runs (4 atoms, 196 k-points, bands at 3 k-points): 47 to 57 s each on 16 vCPUs (AMD EPYC).", "Our DFT code, r²SCAN single point with band energies (4 atoms, 196 k-points, bands at 4 k-points): 4 s on 4 vCPUs (AMD EPYC).", "Our DFT code, r²SCAN DFPT permittivity and Born charges with their ground state (4 atoms, 64 k-points): 82 s on 4 vCPUs (AMD EPYC).", "Our DFT code, r²SCAN DFPT Γ-point phonons with their ground state (4 atoms, 64 k-points): 3.2 min on 4 vCPUs (AMD EPYC).", "pydefect, finite-size charge corrections, 24 runs: 2 to 4 s each on 4 vCPUs (AMD EPYC), summing to 57 s.", "Its runs, timed or not, include those on the perfect crystal, and the semilocal search for the defect's structures."]}}